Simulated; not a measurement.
{"formula": "RbPbI3", "space_group": "Pnma", "property": "relaxed structure and formation energy", "method": {"name": "r²SCAN+rVV10", "program": "dft"}, "notes": ["A learned potential took the relaxation's first steps, and DFT finished it. No distortion of lower symmetry was looked for, except any that an order of spins or orbitals brings, so the crystal may be unstable against one.", "The values with spin–orbit coupling rest on a further run, with no atom moved. All the others leave it out. In our tests on four compounds of Pb, formation energies lay 0.12 eV per atom below measured enthalpies on average without the coupling, and 0.03 below with it.", "The hull is built from a list of measured and predicted phases of these elements, in the same method. Most of those were relaxed by a learned potential and then loosely by DFT, which in a few left the potential's cell as it was.", "Without spin–orbit coupling, which lowers free atoms of Tl, Pb, Bi and Po, the cohesive energy is too high.", "A label such as I1 counts that element's sites, in the structure's order.", "The formation energy is relative to bcc Rb, fcc Pb and solid I₂.", "Without spin–orbit coupling, the gap in r²SCAN+rVV10 of a halide of Tl or Pb is typically about 10% too narrow.", "With spin–orbit coupling a gap in r²SCAN+rVV10 is usually too narrow, so it needn't be nearer the real one than the gap without."], "caution": "Some of these results are doubtful; see the notes after them.", "values": {"formation_energy_eV_per_atom": -1.153, "energy_above_hull_meV_per_atom": 0, "cohesive_energy_eV_per_atom": 2.81, "band_gap_eV": 2.76, "gap_is_direct": false, "least_direct_gap_eV": 2.82, "density_g_per_cm3": 5.28, "volume_Å3_per_atom": 42.33, "magnetic_order": "none", "formation_energy_with_spin_orbit_eV_per_atom": -1.095, "band_gap_with_spin_orbit_eV": 2.09, "least_direct_gap_with_spin_orbit_eV": 2.13, "dimensions_of_bonding": 3, "is_polar": false, "nearest_neighbours_Å": {"Pb–I": 3.08, "Rb–I": 3.78}, "neighbours": {"Rb": "9 I at 3.78 to 4.07 Å", "Pb": "6 I at 3.08 to 3.35 Å [PbI₆ octahedron, angles 84 to 95°]", "I1": "1 Pb at 3.08 Å and 4 Rb (2 at 3.78 and 2 at 3.80 Å)", "I2": "2 Pb at 3.23 Å (95° apart) and 3 Rb (2 at 3.79 and 1 at 4.07 Å)", "I3": "3 Pb (2 at 3.26 and 1 at 3.35 Å) and 2 Rb at 3.81 and 4.07 Å"}, "lowest_mixture_of_other_formulas": [{"formula": "RbPb2I5", "space_group": "I4/mcm", "share_of_atoms": 0.686, "formation_energy_eV_per_atom": -0.989, "structure_is_by_analogy": true}, {"formula": "Rb4PbI6", "space_group": "R-3c", "share_of_atoms": 0.314, "formation_energy_eV_per_atom": -1.46, "structure_is_by_analogy": true}], "energy_above_that_mixture_meV_per_atom": -15}, "structure": {"cell": {"a": 10.233, "b": 4.769, "c": 17.35}, "sites": [["Rb", "4c", 0.0866, 0.25, 0.1748], ["Pb", "4c", 0.3342, 0.25, 0.9412], ["I", "4c", 0.1917, 0.25, 0.7847], ["I", "4c", 0.3429, 0.25, 0.5104], ["I", "4c", 0.4722, 0.25, 0.1165]], "relaxed_in": "r²SCAN+rVV10", "before_relaxation": {"source": "a calculated one from the Materials Project", "space_group": "Pnma", "cell": {"a": 10.468, "b": 4.829, "c": 17.531}, "sites": [["Rb", "4c", 0.0837, 0.25, 0.1751], ["Pb", "4c", 0.334, 0.25, 0.941], ["I", "4c", 0.196, 0.25, 0.7847], ["I", "4c", 0.3402, 0.25, 0.5092], ["I", "4c", 0.4754, 0.25, 0.1147]]}}, "notes_on_the_results": {"notes": ["Through its 6 I, Pb shares edges with 4 Pb. That count leaves out Rb.", "Another structure of this formula, one built by analogy with a form of RbPbBr₃, in space group Cmcm, lies 8 meV per atom above the crystal.", "The relaxed crystal is itself among the listed phases, one from the Materials Project, and the Materials Project or the COD lists a sample in its space group.", "No moments survive from a start with parallel spins.", "The band gap is indirect, from a point near k = (0, 0.17, 0) to the zone-boundary point k = (0.5, 0, 0). The least direct gap lies at a point near k = (0.42, 0, 0). Here k is in the reciprocal axes of the conventional cell.", "Its band edges weren't searched for again with spin–orbit coupling, so its gap with that may be too wide."], "on_the_method": {"known_error": "On compounds with a large volume per atom in our tests, it missed measured formation enthalpies by 0.06 eV per atom and volumes by 1.7% on average. Its competing phases and elements may have used any of our builds. Put on one zero, their energies agreed within 0.13 meV per atom in nine of ten, but about one magnetic run in fifty ended in another state."}}, "run_times": {"relaxation_and_ground_state": ["r²SCAN+rVV10 single point, 2 runs (20 atoms): 15 s (8 k-points) and 36 s (12 k-points, spin-polarised) on 4 vCPUs (AMD EPYC).", "r²SCAN+rVV10 relaxation, 2 runs (20 atoms): 17 s (48 k-points, 2 steps) and 24 s (12 k-points, 8 steps) on 16 vCPUs (AMD EPYC).", "r²SCAN+rVV10 single point with band energies, 3 runs (20 atoms, 12 k-points): from 13 s (bands at 14 k-points) to 21 s (bands at 37 k-points) on 16 vCPUs (AMD EPYC), summing to 48 s.", "r²SCAN+rVV10+SOC single point with band energies (20 atoms, 8 k-points, bands at 14 k-points): 33 s on 16 vCPUs (AMD EPYC).", "Together these used 36 vCPU-minutes."]}}